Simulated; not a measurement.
{"material": "amorphous Zr₆₁Ti₃₉ oxide", "nominal_atomic_percent": {"O": 66.67, "Ti": 13.0, "Zr": 20.33}, "how_its_cells_were_made": "The learned potential PET-MAD-S 1.6 cooled 6 melts of about 100 atoms (starting temperature 3600 to 4300 K) at 78 to 94 K/ps, with its pressure corrected to DFT's, to 45% of their starting temperature, and then to 300 K in a few ps. VASP, in r²SCAN+rVV10 without spin, then relaxed each glass's atoms and volume at 0 K. Springs kept the hot anions from pairing. So fast a quench leaves more disorder than a real glass has, and the composition may really crystallise or unmix.", "cell": "Number 6 of 6. One cell's values scatter about the glass's.", "atoms_in_the_cell": {"O": 68, "Ti": 13, "Zr": 21}, "structure": {"method": "A learned potential's quench, last relaxed in r²SCAN+rVV10 by our DFT code.", "cubic_cell_side_angstrom": 10.622, "positions_angstrom": {"O": [[5.87, 3.12, 2.13], [10.06, 0.98, 8.82], [7.85, 2.43, 5.62], [2.88, 9.08, 6.24], [3.42, 6.96, 0.08], [1.48, 6.72, 2.23], [4.73, 1.36, 7.82], [3.98, 9.26, 9.08], [8.55, 6.26, 9.76], [0.15, 8.88, 1.21], [10.39, 6.13, 4.69], [2.88, 2.18, 9.63], [7.69, 10.52, 7.05], [1.53, 4.27, 5.33], [1.6, 9.12, 9.8], [0.88, 1.42, 3.71], [2.8, 7.08, 8.05], [2.14, 0.22, 8.07], [2.86, 3.37, 7.29], [5.79, 4.1, 4.49], [3.62, 10.5, 3.91], [6.94, 6.01, 7.61], [6.66, 6.85, 4.51], [5.3, 5.62, 1.78], [6.17, 0.69, 2.38], [0.03, 4.63, 0.73], [6.54, 9.07, 3.24], [3.62, 2.71, 3.58], [5.32, 9.02, 5.76], [4.44, 7.88, 3.12], [10.19, 2.16, 0.96], [8.93, 8.18, 4.28], [1.25, 3.92, 2.78], [8.31, 2.12, 2.85], [4.54, 5.99, 6.15], [9.81, 10.56, 2.93], [8.13, 3.54, 0.27], [7.32, 2.13, 9.08], [7.98, 0.65, 0.45], [10.12, 10.27, 5.75], [8.14, 8.19, 1.42], [0.45, 6.89, 10.24], [1.35, 8.97, 3.91], [4.7, 0.56, 0.42], [5.37, 3.51, 10.05], [0.45, 8.51, 7.35], [8.93, 4.18, 8.13], [2.78, 9.38, 1.38], [5.55, 1.2, 5.43], [0.56, 5.37, 7.5], [6.42, 8.48, 8.76], [8.25, 5.62, 2.59], [8.15, 5.16, 5.62], [5.92, 3.76, 7.4], [10.46, 2.34, 6.41], [9.78, 3.54, 4.18], [3.46, 4.85, 9.02], [7.8, 0.21, 4.36], [1.89, 1.13, 1.09], [0.7, 3.29, 9.33], [3.43, 5.5, 3.74], [5.78, 6.11, 9.88], [3.34, 4.08, 1.17], [8.51, 8.12, 6.82], [2.02, 6.81, 5.36], [5.57, 8.51, 0.85], [2.34, 1.54, 5.81], [9.05, 8.82, 9.37]], "Ti": [[9.05, 1.87, 10.17], [6.19, 5.13, 5.99], [4.17, 3.01, 8.55], [1.59, 5.6, 3.67], [1.79, 7.76, 0.71], [5.03, 7.99, 9.84], [7.78, 7.44, 8.38], [2.01, 2.72, 4.34], [4.25, 5.28, 10.61], [9.55, 7.92, 0.22], [4.46, 4.25, 2.82], [2.2, 8.73, 8.06], [8.55, 6.33, 4.25]], "Zr": [[2.57, 5.41, 6.99], [9.57, 9.96, 7.69], [3.94, 7.65, 5.01], [1.33, 1.99, 7.75], [9.55, 1.38, 4.58], [9.95, 4.29, 6.1], [6.21, 1.89, 0.57], [1.14, 10.35, 2.52], [10.33, 5.12, 9.38], [6.72, 1.67, 7.13], [7.12, 4.49, 9.13], [8.0, 10.19, 2.29], [6.53, 2.16, 3.93], [4.63, 9.85, 2.36], [7.26, 9.12, 5.34], [6.4, 7.18, 2.33], [0.25, 8.23, 5.28], [2.91, 0.12, 10.15], [3.81, 0.23, 5.98], [9.38, 3.79, 2.14], [1.55, 3.09, 0.65]]}}, "density": {"method": "The volume that VASP's r²SCAN+rVV10 gave after the learned potential's quench.", "known_error": "It was 4% from the measured density (root mean square) in 45 oxide glasses and dense films.", "g_per_cm3": 5.02}, "thermal_conductivity": {"method": "Calculated by the harmonic theory of Allen and Feldman, in r²SCAN+rVV10 without spin, by our plane-wave PAW DFT code. That relaxed the cell's atoms again at its volume, to 0.003 eV/Å, and found its force constants by perturbation theory, at 500 eV and Γ. They were interpolated to 4×4×4 wavevectors, with the long-ranged forces of the Born charges. A mode's diffusivity sums its couplings to the others by the heat flux, and we gave that sum's delta function a Gaussian's standard deviation of 1.2 meV, which is four spacings of the lower half of the modes. The modes have Bose–Einstein statistics, and the structure is frozen at every temperature. Anharmonicity, the long free paths of sound waves, any electrons' heat and a film's interfaces are left out.", "known_error": "It usually reads low, and it failed its check on films. For about 55 bulk oxide glasses at room temperature, it gave a median 0.8 of the measured value, and 0.65 to 1.1 for eight in ten. About a quarter of those were measured as diffusivities, which we multiplied by our own heat capacities. For 19 oxide and nitride films the median was 0.8 too, but that range was 0.5 to 1.6, and it predicted the changes between one laboratory's films no better than assuming none. In–Zn and In–Ga–Zn oxides read 0.45 to 0.75, and no oxide of Hf or Zr could be checked. Other temperatures are nearly unchecked, and the cold values can be much lower still, as Si₃N₄'s was at 100 K.", "at_300_k_w_per_m_k": 1.12, "along_x_y_and_z_at_300_k_w_per_m_k": [1.12, 1.12, 1.13], "by_temperature_w_per_m_k": {"100 K": 0.501, "150 K": 0.74, "200 K": 0.913, "250 K": 1.04, "300 K": 1.12, "400 K": 1.23, "500 K": 1.29, "600 K": 1.32}}, "dielectric_response": {"method": "Perturbation theory in r²SCAN+rVV10 by our DFT code, on a shifted 2×2×2 mesh, with the ions' part from the harmonic modes at Γ. One soft mode can dominate that part in a cell.", "known_error": "These weren't themselves checked against measurements. In 356 oxide cells both constants were a median 2% above those of a method in VASP, whose static constant erred by about 25% against measured oxides. That one was 1.6 to 1.8 times too high for five of nine films with much La or Zr, and only 0.4 to 0.6 of the four highest measured constants, those of Nb₂O₅, SrTa₂O₆, LaLuO₃ and a bismuth borate.", "electronic_dielectric_constant": 5.17, "static_dielectric_constant": 30.5, "mean_born_charges_e": {"O": -2.66, "Ti": 5.2, "Zr": 5.38}}, "run_times": ["r²SCAN+rVV10 relaxation, perturbation theory with a field and Allen–Feldman sums in our DFT code (102 atoms): 583 s on 16 vCPUs (AMD EPYC)."]}